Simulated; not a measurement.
{"formula": "Cu2ReCl6", "space_group": "R-3", "property": "relaxed structure and formation energy", "method": {"name": "r²SCAN+rVV10", "program": "dft", "known_error": "On layered crystals in our tests, it missed measured formation enthalpies by 0.08 eV per atom and volumes by 1.9% on average. Its competing phases and elements may have used any of our builds. Put on one zero, their energies agreed within 0.13 meV per atom in nine of ten, but about one magnetic run in fifty ended in another state."}, "notes": ["The values with spin–orbit coupling rest on a further run, with no atom moved and the spins started along c. All the others leave it out.", "The hull is built from a list of measured and predicted phases of these elements, in the same method. Most of those were relaxed by a learned potential and then loosely by DFT, which in a few left the potential's cell as it was.", "In our tests the cohesive energies of 22 transition metals missed by 0.4 eV per atom on average, and a compound carries its elements' errors in proportion.", "The formation energy is relative to fcc Cu, hcp Re and Cl₂ molecules.", "Our list of phases has no other structure of this formula, so none was compared.", "r²SCAN binds monovalent Cu in halides too weakly against divalent Cu and the metal, by 0.3 to 0.5 eV for each Cu atom in our tests against measurement. So it makes the real CuCl, CuBr and CuI unstable, and halides with less Cu too stable.", "Its gap is called direct or indirect in the zone of the magnetic cell, which is twice as large as the crystal's primitive cell and folds its bands.", "Without a U, the gap in r²SCAN+rVV10 of a compound with moments on an open d shell can be several times too narrow.", "The magnetic orders were compared without spin–orbit coupling, which is strong on Re, and can change which is lowest.", "r²SCAN+rVV10 can choose the wrong magnetic order, or give one to a crystal that really has none."], "caution": "Some of these results are doubtful; see the notes after them.", "structure": {"cell": {"a": 6.192, "c": 17.182}, "sites": [["Cu", "6c", 0, 0, 0.2563], ["Re", "3a", 0, 0, 0], ["Cl", "18f", 0.0182, 0.3189, 0.0807]], "relaxed_in": "r²SCAN+rVV10", "before_relaxation": {"source": "a guess, made by putting other elements into another crystal's structure, and relaxing or resizing it with learned potentials", "space_group": "R-3", "cell": {"a": 6.247, "c": 18.196}, "sites": [["Cu", "6c", 0, 0, 0.2777], ["Re", "3a", 0, 0, 0], ["Cl", "18f", 0.0117, 0.3153, 0.0747]]}}, "values": {"formation_energy_eV_per_atom": -0.798, "energy_above_hull_meV_per_atom": 26, "cohesive_energy_eV_per_atom": 3.48, "band_gap_eV": 0.98, "gap_is_direct": false, "least_direct_gap_eV": 1.08, "density_g_per_cm3": 4.59, "volume_Å3_per_atom": 21.13, "magnetic_order": "antiferromagnetic", "kind_of_order_is_decided_in_this_method": true, "net_moment_μB_per_formula_unit": 0.0, "formation_energy_with_spin_orbit_eV_per_atom": -0.79, "band_gap_with_spin_orbit_eV": 0.88, "dimensions_of_bonding": 2, "is_polar": false, "nearest_neighbours_Å": {"Cu–Cl": 2.22, "Re–Cl": 2.37}, "neighbours": {"Cu": "3 Cl at 2.22 Å [CuCl₃ trigonal plane]", "Re": "6 Cl at 2.37 Å [ReCl₆ octahedron]", "Cl": "1 Cu at 2.22 Å and 1 Re at 2.37 Å (Cu–Cl–Re 112°)"}, "shortest_distances_of_other_pairs_Å": {"Cu–Re": 3.81}, "lowest_mixture_of_other_formulas": [{"formula": "ReCl3", "space_group": "R-3m", "share_of_atoms": 0.444, "formation_energy_eV_per_atom": -0.916, "structure_is_from": "the Materials Project"}, {"formula": "Cu3Cl4", "space_group": "I-42m", "share_of_atoms": 0.389, "formation_energy_eV_per_atom": -0.725, "structure_is_from": "OQMD"}, {"formula": "CuCl2", "space_group": "C2/m", "share_of_atoms": 0.167, "formation_energy_eV_per_atom": -0.804, "structure_is_from": "the Materials Project"}], "energy_above_that_mixture_meV_per_atom": 26}, "notes_on_the_results": {"notes": ["DFT reaches this structure both by itself and after a learned potential has taken the relaxation's first steps. No distortion of lower symmetry was looked for, except any that an order of spins or orbitals brings, so the crystal may be unstable against one.", "Through its 3 Cl, Cu shares corners with 3 Re. Through its 6 Cl, Re shares corners with 6 Cu.", "The strongest bonds, judged by their lengths, form layers, and the shortest contact between those is Cu–Cl at 3.58 Å.", "A non-collinear magnetic order, of which none was calculated, is likely to be lower.", "In its magnetic order, a distortion strains the crystal by up to 0.3% and shifts atoms by up to 0.02 Å, which is averaged out in the structure that is given."]}, "run_times": {"relaxation_and_ground_state": ["The learned potential PET-MAD, first guess at the structure, which DFT may not use (9 atoms): 8 s on 4 vCPUs (AMD EPYC).", "r²SCAN+rVV10 single point, 5 runs: from 4 s (9 atoms, 4×4×4 k-mesh, light settings) to 9 s (18 atoms, 32 k-points, spin-polarised, light settings) on 4 vCPUs (AMD EPYC), summing to 32 s.", "r²SCAN+rVV10 single point, 4 runs (spin-polarised): from 8 s (9 atoms, 6×6×6 k-mesh) to 11 s (18 atoms, 32 k-points, light settings) on 16 vCPUs (Intel Xeon), summing to 38 s.", "r²SCAN+rVV10 relaxation, 4 runs (spin-polarised): from 8 s (9 atoms, 6×6×6 k-mesh, 2 steps) to 17 s (18 atoms, 96 k-points, 5 steps) on 16 vCPUs, summing to 50 s.", "r²SCAN+rVV10 single point with band energies, 3 runs (18 atoms, spin-polarised): from 15 s (32 k-points, bands at 11 k-points) to 58 s (96 k-points, bands at 193 k-points) on 16 vCPUs (Intel Xeon), summing to 1.8 min.", "r²SCAN+rVV10+SOC single point with band energies (18 atoms, 32 k-points, bands at 11 k-points): 49 s on 16 vCPUs (Intel Xeon).", "Together these used 67 vCPU-minutes."]}}